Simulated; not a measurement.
{"formula": "Nb5Ga3", "space_group": "I4/mcm", "property": "phonon spectrum", "method": {"name": "harmonic phonons by finite displacements in r²SCAN", "program": "The DFT code for the forces and phonopy 4.13 for the interpolation, with our own scripts for the force constants and sums", "known_error": "In our tests on crystals that r²SCAN makes metals without moments, the entropy at 298 K was typically 2% from the measured one and at worst 13% too low (13 crystals), the highest optical frequency at Γ, without any longitudinal shift, typically 4% and at worst 14% (14), and the zone's boundary wasn't tested."}, "notes": ["The force constants are from frozen waves at 8 distinct wavevectors, on a superlattice that is at least 20 Å across.", "The electrons are smeared by 0.15 eV, which weakens any anomaly that comes from the Fermi surface.", "The sums over the modes are given whether or not the crystal survives to each temperature, and leave out anharmonicity, thermal expansion and the electrons' part.", "The k-points can move a metal's low modes far: in our tests a denser mesh raised one by half in one metal, and made a large imaginary one real in another.", "An instability that the Fermi surface causes between the calculated wavevectors could be missed, as could a weak one to a uniform strain.", "The Debye temperature is that of a Debye spectrum with the same mean frequency, and can lie far from the usual one, which rests on the sound waves.", "The dispersion's lines are in the reciprocal axes of the conventional cell, and run from Γ up to the wave that doubles the primitive cell. A point with * is interpolated, which is least sure for the lowest branches, and can make a real mode imaginary.", "Wavevectors q are in the reciprocal axes of the conventional cell. After ≡ comes the shortest equivalent one."], "values": {"has_imaginary_modes": false, "highest_frequency_cm-1": 305, "optical_frequencies_at_gamma_cm-1": [68, 68, 110, 113, 113, 119, 127, 139, 140, 140, 142, 144, 144, 152, 158, 158, 158, 162, 168, 172, 184, 188, 188, 188, 188, 188, 189, 190, 198, 202, 206, 206, 231, 231, 234, 235, 235, 249, 249, 257, 263, 265, 265, 295, 304], "frequencies_at_zone_boundary_cm-1": {"q = (1/2, 1/2, 0)": [51, 57, 77, 86, 89, 100, 103, 107, 114, 124, 125, 126, 142, 145, 145, 146, 149, 151, 152, 161, 162, 171, 176, 178, 179, 180, 180, 185, 188, 192, 194, 194, 198, 208, 228, 230, 234, 235, 239, 240, 241, 243, 258, 260, 263, 267, 297, 305], "q = (0, 0, 1) ≡ (1, 0, 0)": [68, 73, 75, 88, 88, 94, 94, 103, 103, 119, 120, 120, 130, 150, 156, 159, 159, 165, 165, 165, 170, 171, 173, 173, 178, 179, 179, 189, 189, 190, 190, 197, 203, 204, 222, 222, 222, 234, 235, 235, 244, 246, 253, 253, 271, 271, 293, 305], "q = (1/2, 0, 1/2)": [93, 93, 103, 103, 107, 107, 110, 110, 127, 127, 135, 135, 140, 140, 150, 150, 154, 154, 162, 162, 170, 170, 176, 176, 177, 177, 182, 182, 192, 192, 196, 196, 204, 204, 225, 225, 240, 240, 244, 244, 246, 246, 260, 260, 262, 262, 266, 266]}, "dispersion_cm-1": {"(ζ, 0, 0)": {"ζ = 0": [0, 0, 0, 68, 68, 110, 113, 113, 119, 127, 139, 140, 140, 142, 144, 144, 152, 158, 158, 158, 162, 168, 172, 184, 188, 188, 188, 188, 189, 189, 190, 198, 202, 206, 206, 231, 231, 234, 235, 235, 249, 249, 257, 263, 265, 265, 295, 304], "ζ = 1/2*": [39, 55, 69, 82, 94, 102, 107, 111, 112, 115, 116, 131, 136, 136, 143, 146, 149, 156, 160, 167, 172, 174, 178, 180, 181, 182, 185, 189, 190, 192, 196, 196, 200, 207, 211, 217, 234, 235, 235, 242, 245, 251, 257, 258, 263, 269, 294, 305], "ζ = 1": [68, 73, 75, 88, 88, 94, 94, 103, 103, 119, 120, 120, 130, 150, 156, 159, 159, 165, 165, 165, 170, 171, 173, 173, 178, 179, 179, 189, 189, 190, 190, 197, 203, 204, 222, 222, 222, 234, 235, 235, 244, 246, 253, 253, 271, 271, 293, 305]}, "(ζ, ζ, 0)": {"ζ = 0": [0, 0, 0, 68, 68, 110, 113, 113, 119, 127, 139, 140, 140, 142, 144, 144, 152, 158, 158, 158, 162, 168, 172, 184, 188, 188, 188, 188, 189, 189, 190, 198, 202, 206, 206, 231, 231, 234, 235, 235, 249, 249, 257, 263, 265, 265, 295, 304], "ζ = 1/4*": [27, 43, 65, 69, 78, 103, 113, 114, 119, 120, 126, 129, 136, 138, 142, 150, 152, 154, 161, 165, 170, 174, 175, 177, 180, 181, 184, 189, 191, 192, 193, 193, 196, 207, 220, 223, 231, 235, 235, 241, 249, 249, 256, 260, 265, 266, 295, 305], "ζ = 1/2": [51, 57, 77, 86, 89, 100, 103, 107, 114, 124, 125, 126, 142, 145, 145, 146, 149, 151, 152, 161, 162, 171, 176, 178, 179, 180, 180, 185, 188, 192, 194, 194, 198, 208, 228, 230, 234, 235, 239, 240, 241, 243, 258, 260, 263, 267, 297, 305]}, "(0, 0, ζ)": {"ζ = 0": [0, 0, 0, 68, 68, 110, 113, 113, 119, 127, 139, 140, 140, 142, 144, 144, 152, 158, 158, 158, 162, 168, 172, 184, 188, 188, 188, 188, 189, 189, 190, 198, 202, 206, 206, 231, 231, 234, 235, 235, 249, 249, 257, 263, 265, 265, 295, 304], "ζ = 1/2*": [80, 80, 99, 101, 101, 114, 114, 120, 131, 131, 141, 141, 144, 145, 145, 146, 151, 152, 159, 163, 163, 163, 169, 178, 178, 181, 182, 188, 188, 192, 200, 203, 203, 207, 213, 229, 229, 243, 243, 246, 246, 250, 254, 261, 263, 265, 265, 267], "ζ = 1": [68, 73, 75, 88, 88, 94, 94, 103, 103, 119, 120, 120, 130, 150, 156, 159, 159, 165, 165, 165, 170, 171, 173, 173, 178, 179, 179, 189, 189, 190, 190, 197, 203, 204, 222, 222, 222, 234, 235, 235, 244, 246, 253, 253, 271, 271, 293, 305]}}, "density_of_states": {"bin_width_cm-1": 20, "percent_of_modes": [0, 0, 1, 3, 6, 8, 9, 12, 14, 13, 6, 9, 10, 6, 2, 1]}, "mean_frequency_cm-1": 178, "mean_frequency_by_element_cm-1": {"Nb": 170, "Ga": 192}, "debye_temperature_of_the_mean_frequency_K": 342, "widest_gap_cm-1": 0, "zero_point_energy_meV_per_atom": 33.1, "vibrational_free_energy_meV_per_atom": {"50 K": 33, "100 K": 30, "200 K": 14, "298 K": -14, "600 K": -140, "1000 K": -367}, "vibrational_entropy_J_per_K_mol_atoms": {"50 K": 2.1, "100 K": 9.1, "200 K": 22.0, "298 K": 31.0, "600 K": 47.9, "1000 K": 60.5}, "isochoric_heat_capacity_J_per_K_mol_atoms": {"50 K": 5.5, "100 K": 14.9, "200 K": 21.6, "298 K": 23.3, "600 K": 24.5, "1000 K": 24.8}, "isochoric_specific_heat_at_298_K_J_per_g_K": 0.277, "mean_on_site_force_constant_N_per_m": {"Nb": 173, "Ga": 168}, "rms_displacement_along_one_axis_at_298_K_Å": {"Nb": 0.065, "Ga": 0.071}, "rms_displacement_along_one_axis_at_0_K_Å": {"Nb": 0.035, "Ga": 0.038}, "rms_displacement_by_axis_at_298_K_Å": {"Nb": {"c": 0.069, "perpendicular to c": 0.063}, "Ga": {"c": 0.076, "perpendicular to c": 0.068}}}, "structure": {"cell": {"a": 10.318, "c": 5.053}, "sites": [["Nb", "4b", 0, 0.5, 0.25], ["Nb", "16k", 0.0759, 0.2207, 0], ["Ga", "4a", 0, 0, 0.25], ["Ga", "8h", 0.1652, 0.6652, 0]], "relaxed_in": "r²SCAN", "starting_structure": "a calculated one from the Materials Project"}, "ground_state": {"method": "r²SCAN", "program": "dft", "energy_above_hull_meV_per_atom": 10, "magnetic_order": "none"}, "notes_on_the_results": {"notes": ["The zone's boundary is listed only where a wave doubles the cell. The softest mode there has 70% of its kinetic energy on Nb and 30% on Ga, and moves the atoms mostly along c.", "The spectrum has no gap wider than 6 cm⁻¹."]}, "run_times": {"this_property": ["r²SCAN single point (16 atoms, 384 k-points): 1.7 min on 4 vCPUs (Intel Xeon).", "r²SCAN single point, 64 runs: from 41 s (16 atoms, 384 k-points) to 13 min (96 atoms, 64 k-points) on 16 vCPUs, summing to 4.7 h.", "phonopy, phonon spectrum and thermal properties from given force constants (16 atoms): 2 s on 4 vCPUs (AMD EPYC).", "phonopy, phonon density of states from given force constants (16 atoms): 2 s on 4 vCPUs (AMD EPYC).", "phonopy, phonon dispersion from given force constants (16 atoms): 2 s on 4 vCPUs (AMD EPYC).", "Together these used 75 vCPU-hours."]}}